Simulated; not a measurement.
{"formula": "Cd3ZnS4", "space_group": "P-43m", "property": "point defect", "of": {"defect": "interstitial Cd"}, "method": {"name": "r²SCAN supercell at one k-point, searched from several starting structures in PBEsol, corrected for its size, and set against HSE06's band edges", "program": "VASP 6.6.1, with our DFT code for the band edges and the permittivity, and pydefect 0.10.1 for the correction", "known_error": "This sort of defect wasn't checked systematically, but donors' levels deeper than 0.1 eV were 0.4 eV from measured ones on average, and anion vacancies' 0.6 eV; formation energies were 0.5 eV off for Schottky and Frenkel pairs, nearly all in halides, and a like calculation of neutral oxygen vacancies was 0.8 eV off."}, "notes": ["Only its likeliest places were calculated, so a lower one may have been missed. Only the nearest neighbours are listed, so longer bonds may be left out.", "The remaining notes are on the crystal's structure and ground state.", "The gap in r²SCAN is typically 20 to 30% too narrow, by our tests."], "structure": {"cell": {"a": 5.753}, "sites": [["Cd", "3c", 0, 0.5, 0.5], ["Zn", "1a", 0, 0, 0], ["S", "4e", 0.2365, 0.2365, 0.2365]], "relaxed_in": "r²SCAN", "starting_structure": "a calculated one from the Materials Project"}, "values": {"host_band_gap_eV": 2.33, "stable_charges": [2, 1, 0], "further_charges_may_be_stable": true, "transition_levels": [{"charges": "+2/+1", "above_valence_band_eV": 2.21, "below_conduction_band_eV": 0.12, "kind": "shallow donor"}, {"charges": "+1/0", "above_valence_band_eV": 2.3, "below_conduction_band_eV": 0.03, "kind": "shallow donor"}], "formation_energy_with_fermi_level_at_valence_band_top_eV": {"+2": -1.74, "+1": 0.47, "0": 2.78}, "formation_energy_with_fermi_level_in_mid_gap_eV": 0.59, "growth_for_these_energies": {"favours_the_defect": "most", "chemical_potentials_from_elements_at_0_K_eV": {"Cd": 0.0}, "in_equilibrium_with": ["the phases into which the crystal would decompose, in its place", "elemental Cd"]}, "opposite_growth": {"chemical_potentials_from_elements_at_0_K_eV": {"Cd": -1.62}, "in_equilibrium_with": ["the phases into which the crystal would decompose, in its place", "elemental S", "solid CdS from the Materials Project"], "adds_to_formation_energy_eV": 1.62}}, "ground_state": {"method": "r²SCAN", "program": "our DFT code", "energy_above_hull_meV_per_atom": 13, "magnetic_order": "none"}, "notes_on_the_results": {"notes": ["Charges from +2 to 0 were calculated, in a supercell of 48 atoms whose images lie 10.0 Å apart. There, at one mean-value k-point, away from Γ, VASP relaxed 16 defect structures with PBEsol, and then, with r²SCAN, the best at each charge that the defect held. A relaxation stops, often at its first step in the second functional, once it is predicted to gain under 4 meV more in the first or 8 meV in the second, and that gain is counted. One that runs out of steps may have up to 50 meV left. The size correction (after Kumagai and Oba) uses a static permittivity of 9.1.", "Aligned by the mean electrostatic potential, HSE06's valence-band top lies 0.40 eV below r²SCAN's, and its conduction-band bottom 0.20 eV above r²SCAN's, whose gap is 1.73 eV with the supercell's settings. Unless it is said below, a deep level stays put while those edges move, so its depth changes by that edge's shift.", "The level (+2/+1) is shallow: no deeper state of its electron was found by a search that began in PBEsol, and a hydrogen-like model with a calculated band mass of 0.17 free-electron masses binds it by roughly 0.12 eV. The level (+1/0) is shallow: no deeper state of its electron was found by a search that began in PBEsol, and a hydrogen-like model with a calculated band mass of 0.17 free-electron masses binds it by roughly 0.029 eV.", "At a charge of +2, it has 4 S at 2.46 to 2.63 Å, and one Zn atom has moved 2.9 Å away from it.", "At a charge of 0 it or the atoms near it can rearrange, but the best such structure that was found misses being stable by 0.05 eV where it comes nearest: it has 4 S at 2.85 Å and 6 Cd at 2.89 to 2.95 Å.", "These energies put the crystal 13 meV per atom above its competing phases of other formulas, which is within the functional's error, so it is taken as level with them, which narrows the chemical potentials' range or fixes them.", "No run was made at a negative charge, since the search stops where PBEsol shows no level of the defect's own for more electrons, so such a state isn't ruled out. At charges of +2 and 0, six of the structures began with this Cd exchanged with a nearby Zn, or in a further void, between cations. Low-lying results were relaxed at neighbouring charges too. The promising ones were relaxed with r²SCAN too, and were to count only where they lay over 0.05 eV below the best other structure. In VASP's runs with r²SCAN, those led to a lower structure than the rest of the search did, by 0.47 eV at +2. At +2 this Cd has taken the place of one Zn, and lies 0.24 Å from that site. So the defect is there really Cd on Zn's site, with an interstitial Zn 3.10 Å away. At +2 that Zn has 4 S at 2.37 Å. No barrier between the forms was calculated, so a higher one may persist, with other levels. With a shallow or a trapped carrier, the defect keeps the form that it has at the charge which binds that carrier. The distortions that might trap a carrier at +2 were sought only on the Cd and the atoms nearest it, which needn't include the displaced Zn. Once this Cd has the site of one Zn, and that atom lies about 4.5 Å away or more, the two are taken as separate defects, and aren't counted here. Those may together cost less.", "Where this defect's charge is +2, an atom has left its site, or a carrier lies some way off, so the defect has no clear centre. The size correction's point charge is then put at whichever of several places, among the defect's parts, makes the correction largest. One point charge describes so extended a defect only roughly, so that energy and its levels are less sure.", "With the Fermi level less than 0.87 eV above the valence-band top its energy is below zero, so it would form until it had pushed the Fermi level back."]}, "run_times": {"this_property": ["Our DFT code, r²SCAN single point (8 atoms, 54 k-points): 11 s on 4 vCPUs (Intel Xeon).", "Our DFT code, HSE06 single point (8 atoms, 54 k-points): 15 s on 16 vCPUs (AMD EPYC).", "Our DFT code, r²SCAN single point with band energies (8 atoms, 5×5×5 k-mesh, bands at 4 k-points): 6 s on 4 vCPUs (AMD EPYC).", "Our DFT code, r²SCAN DFPT Γ-point phonons, permittivity and Born charges with their ground state (8 atoms, 5×5×5 k-mesh, further k-points of its own for the field's response): 21 s on 16 vCPUs (AMD EPYC).", "pydefect, finite-size charge corrections, 22 runs: 2 to 5 s each on 4 vCPUs (AMD EPYC), summing to 61 s.", "Its runs, timed or not, include those on the perfect crystal, and any on an element, but not those behind its hull of competing phases."]}}